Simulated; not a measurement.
{"formula": "RaInIO6", "space_group": "P312", "property": "relaxed structure and formation energy", "method": {"name": "r²SCAN", "program": "our DFT code", "known_error": "On oxides and halides in our tests, it missed measured formation enthalpies by 0.07 eV per atom and volumes by 1% on average."}, "notes": ["A learned potential took the relaxation's first steps, and DFT finished it. No distortion of lower symmetry was looked for, except any that an order of spins or orbitals brings, so the crystal may be unstable against one.", "The values with spin–orbit coupling rest on a further run, with no atom moved. All the others leave it out. In our tests on six compounds, our DFT code and VASP differed by 0.01 eV per atom on average in the coupling's effect on the formation energy.", "The hull is built from a list of measured and predicted phases of these elements, in the same method. Most of those were relaxed by a learned potential and then loosely by DFT, which in a few left the potential's cell as it was.", "The formation energy is relative to bcc Ra, tetragonal In, solid I₂ and O₂ molecules.", "Our list of phases has no other structure of this formula, so none was compared.", "Nearly all the compounds of Ra from which the hull is built are copies of like elements' compounds, so a missing competing phase is likelier than usual.", "Radium has no stable isotope, so this crystal is radioactive.", "The gap in r²SCAN is typically 20 to 30% too narrow, by our tests."], "structure": {"cell": {"a": 5.458, "c": 5.866}, "sites": [["Ra", "1a", 0, 0, 0], ["In", "1d", "1/3", "2/3", 0.5], ["I", "1f", "2/3", "1/3", 0.5], ["O", "6l", 0.4, 0.0376, 0.6875]], "relaxed_in": "r²SCAN", "before_relaxation": {"source": "a guess, made by putting other elements into another crystal's structure, with its cell estimated from like compounds, by learned potentials and a fit to DFT's volumes", "space_group": "P312", "cell": {"a": 5.49, "c": 5.738}, "sites": [["Ra", "1a", 0, 0, 0], ["In", "1d", "1/3", "2/3", 0.5], ["I", "1f", "2/3", "1/3", 0.5], ["O", "6l", 0.402, 0.0349, 0.6944]]}}, "values": {"formation_energy_eV_per_atom": -1.494, "energy_above_hull_meV_per_atom": 0, "cohesive_energy_eV_per_atom": 3.96, "band_gap_eV": 2.82, "gap_is_direct": false, "least_direct_gap_eV": 2.87, "density_g_per_cm3": 6.19, "volume_Å3_per_atom": 16.81, "magnetic_order": "none", "formation_energy_with_spin_orbit_eV_per_atom": -1.483, "band_gap_with_spin_orbit_eV": 2.77, "least_direct_gap_with_spin_orbit_eV": 2.83, "dimensions_of_bonding": 3, "is_polar": false, "nearest_neighbours_Å": {"I–O": 1.89, "In–O": 2.17, "Ra–O": 2.78}, "neighbours": {"Ra": "6 O at 2.78 Å [RaO₆ octahedron, angles 81 to 104°]", "In": "6 O at 2.17 Å [InO₆ octahedron, angles 72 to 97°]", "I": "6 O at 1.89 Å [IO₆ octahedron, angles 85 to 97°]", "O": "1 I at 1.89 Å, 1 In at 2.17 Å (I–O–In 102°) and 1 Ra at 2.78 Å"}, "lowest_mixture_of_other_formulas": [{"formula": "Ra(IO3)2", "space_group": "C2/c", "share_of_atoms": 0.375, "formation_energy_eV_per_atom": -1.111, "structure_is_by_analogy": true}, {"formula": "In2O3", "space_group": "Ia-3", "share_of_atoms": 0.278, "formation_energy_eV_per_atom": -1.851, "structure_is_from": "the Materials Project"}, {"formula": "Ra5I2O12", "space_group": "Pnma", "share_of_atoms": 0.264, "formation_energy_eV_per_atom": -1.982, "structure_is_by_analogy": true}, {"formula": "O2", "space_group": "C2/m", "share_of_atoms": 0.083, "formation_energy_eV_per_atom": -0.028, "structure_is_from": "the Materials Project"}], "energy_above_that_mixture_meV_per_atom": -38}, "notes_on_the_results": {"notes": ["Through its 6 O, Ra shares corners with 6 In and 6 I. Through its 6 O, In shares edges with 3 I, and corners with 6 Ra. Through its 6 O, I shares edges with 3 In, and corners with 6 Ra.", "The relaxed crystal is itself among the listed phases, one built by analogy with a form of BaInIO₆.", "No moments survive from a start with parallel spins.", "The band gap is indirect, from a point near k = (0.12, 0.12, 0.1) to Γ. The least direct gap lies at Γ. Here k is in the reciprocal axes of the conventional cell."]}, "run_times": {"relaxation_and_ground_state": ["The learned potential PET-MAD, first guess at the structure, which DFT may not use (9 atoms): 12 s on 4 vCPUs (AMD EPYC).", "Our DFT code, r²SCAN single point, 3 runs (9 atoms): from 10 s (4×4×4 k-mesh) to 44 s (81 k-points, spin-polarised) on 4 vCPUs (Intel Xeon), summing to 73 s.", "Our DFT code, r²SCAN relaxation (9 atoms, 81 k-points, 6 steps): 67 s on 4 vCPUs (Intel Xeon).", "Our DFT code, r²SCAN single point with band energies, 2 runs (9 atoms, 81 k-points): 17 s (bands at 27 k-points) and 35 s (bands at 67 k-points) on 4 vCPUs (Intel Xeon).", "Our DFT code, r²SCAN+SOC single point with band energies (9 atoms, 4×4×4 k-mesh, bands at 11 k-points): 99 s on 4 vCPUs (Intel Xeon).", "Together these used 20 vCPU-minutes."]}}